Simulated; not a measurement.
{"material": "amorphous Ti₅₅N₁₉Zr₁₄Y₁₂", "nominal_atomic_percent": {"N": 19.0, "Ti": 55.0, "Y": 12.0, "Zr": 14.0}, "how_its_cells_were_made": "The learned potential PET-MAD-S 1.6 cooled 6 melts of about 100 atoms (starting temperature 3300 to 3500 K) at 72 to 77 K/ps, with its pressure corrected to DFT's, to 45% of their starting temperature, and then to 300 K in a few ps. VASP, in r²SCAN at one k-point, without spin, then relaxed each glass's atoms and volume at 0 K. Springs keep nitrogen atoms from pairing while a cell is hot, so a real melt might lose that nitrogen as gas. So fast a quench leaves more disorder than a real glass has, and the composition may really crystallise or unmix.", "cell": "Number 2 of 6. One cell's values scatter about the glass's.", "atoms_in_the_cell": {"N": 20, "Ti": 56, "Y": 12, "Zr": 14}, "structure": {"method": "A learned potential's quench, relaxed in r²SCAN by VASP.", "cubic_cell_side_angstrom": 12.081, "positions_angstrom": {"N": [[6.83, 11.43, 0.26], [1.45, 8.12, 6.94], [7.61, 8.91, 1.16], [4.86, 10.39, 10.56], [6.32, 2.3, 8.49], [0.08, 8.63, 10.96], [1.15, 2.37, 4.03], [12.03, 10.4, 6.71], [9.46, 8.49, 7.5], [10.8, 12.02, 3.13], [9.11, 0.84, 8.42], [3.31, 2.98, 6.15], [8.56, 7.07, 9.95], [5.87, 4.29, 1.2], [4.81, 7.75, 9.02], [3.29, 6.62, 11.58], [0.85, 4.23, 1.62], [11.98, 6.98, 4.41], [2.39, 8.9, 3.94], [8.77, 3.73, 7.09]], "Ti": [[11.27, 5.19, 0.7], [11.09, 1.46, 8.97], [6.68, 3.31, 2.84], [9.04, 11.1, 3.46], [8.26, 2.8, 8.97], [4.78, 3.06, 4.68], [11.93, 2.13, 5.61], [11.33, 10.55, 1.8], [0.06, 0.16, 11.42], [7.27, 0.82, 1.47], [3.32, 8.31, 7.74], [8.7, 7.8, 11.94], [9.42, 1.86, 6.69], [1.12, 6.39, 7.99], [6.55, 9.59, 11.54], [2.28, 4.97, 0.33], [4.55, 2.09, 7.5], [7.2, 3.26, 12.07], [0.5, 0.85, 2.89], [5.67, 6.88, 7.38], [0.89, 5.81, 2.87], [6.79, 3.5, 6.65], [0.42, 2.58, 0.51], [2.39, 0.71, 0.89], [8.72, 10.58, 0.91], [1.29, 9.87, 0.11], [9.05, 4.03, 4.94], [9.85, 1.59, 3.96], [11.66, 3.53, 3.16], [10.26, 6.26, 3.3], [10.7, 9.96, 11.13], [4.5, 5.11, 2.66], [11.62, 11.11, 4.79], [7.49, 5.51, 1.57], [2.36, 3.0, 2.47], [9.03, 8.59, 2.7], [7.16, 0.55, 7.91], [1.77, 9.8, 5.74], [4.2, 4.83, 6.63], [4.05, 8.43, 10.75], [6.5, 7.06, 10.04], [0.8, 0.1, 7.22], [4.48, 0.86, 2.87], [5.8, 4.16, 9.24], [1.46, 7.23, 10.96], [2.44, 10.7, 3.02], [5.07, 5.69, 12.01], [8.41, 8.94, 9.22], [6.2, 7.6, 1.71], [10.14, 0.9, 1.38], [11.41, 7.89, 0.75], [9.24, 3.58, 1.97], [5.74, 9.66, 8.85], [4.5, 2.87, 0.77], [0.37, 8.61, 3.39], [2.06, 3.98, 4.84]], "Y": [[7.79, 8.99, 5.87], [4.64, 11.09, 6.38], [5.71, 0.82, 10.56], [3.12, 11.44, 9.4], [2.55, 2.5, 10.35], [6.94, 0.85, 4.84], [8.51, 6.15, 7.54], [3.03, 7.83, 1.67], [8.67, 12.07, 10.52], [0.73, 9.53, 8.82], [9.93, 10.95, 7.47], [4.67, 8.57, 4.57]], "Zr": [[10.12, 2.74, 11.28], [4.28, 10.91, 0.56], [1.62, 3.23, 7.55], [11.76, 5.13, 5.57], [10.67, 4.18, 8.12], [10.76, 7.39, 9.66], [6.65, 5.83, 4.51], [6.42, 10.29, 2.52], [2.55, 1.08, 5.15], [0.27, 4.69, 10.23], [2.15, 6.98, 5.14], [11.32, 8.21, 6.25], [3.58, 5.82, 9.41], [8.91, 5.13, 10.74]]}}, "density": {"method": "The volume that VASP's r²SCAN gave after the learned potential's quench.", "known_error": "Against 31 measured amorphous metals it was 3% high on average, and its root-mean-square error in a change was 9%.", "g_per_cm3": 5.0}, "resistivity": {"method": "Calculated by the Kubo–Greenwood formula, in r²SCAN without spin, by our plane-wave PAW DFT code, at 500 eV on a shifted 3×3×3 mesh. The formula's delta function is broadened to a half-width of 0.1 eV at 1/e of its height. The conductivity is averaged over the axes. The structure is VASP's relaxed one, with no thermal motion, so the temperature enters only by the Fermi function. Spin–orbit coupling, localisation beyond the cell, and a real sample's impurities, voids and surfaces are left out.", "known_error": "It narrowly missed our bar on 93 measured amorphous metals with under 40% of Mn, Fe and Co. It was about 10% low on average, and the root-mean-square error of the logarithm was 26% (32% among films), against 53% for one constant. By a split made afterwards, the 71 that are based on transition metals give 21% against 28%, with 83% of clearly different pairs in the right order, where our bar is 85%. All ten that measure over 300 µΩ cm came out at 0.4 to 0.7 of that. Only one of the 93 held nitrogen, and none was a boride or phosphide of an early transition metal.", "at_300_k_microohm_cm": 243.0, "at_other_broadenings_microohm_cm": {"0.05 eV": 237.0, "0.2 eV": 235.0, "0.4 eV": 217.0}, "notes_on_the_results": {"cautions": ["The ten checked alloys that were calculated at over 200 µΩ cm came out at 0.5 to 1.4 of their measured values, and mostly too low."]}}, "density_of_states": {"method": "Our sums over the same levels, in r²SCAN without spin, by our plane-wave PAW DFT code, each broadened by exp(−x²/s²) with s = 0.15 eV, and counting both spins.", "known_error": "It wasn't checked against measurements. A measured Sommerfeld coefficient is larger than the bare one, by the electrons' coupling to vibrations and spins.", "at_the_fermi_level_per_ev_and_atom": 0.89}, "run_times": ["r²SCAN ground state and Kubo–Greenwood sums in our DFT code (102 atoms): 298 s on 16 vCPUs (AMD EPYC)."]}